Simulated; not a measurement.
{"formula": "FePS3", "space_group": "C2/m", "property": "relaxed structure and ground state", "method": {"name": "LDA", "program": "dft", "in_general": "The crystal is relaxed with density functional theory in a plane-wave PAW code, using LDA, the local density approximation, with spin. DFT starts from a learned potential's guess (PET-MAD or PET-OMat) where that lies near the starting structure, and from the starting structure too where the guess goes far. A few collinear magnetic orders are tried wherever a moment survives, and the relaxation keeps the starting symmetry unless such an order lowers it. All this is at 0 K, for perfectly ordered crystals, without zero-point energy, spin–orbit coupling, a Hubbard U or long-range dispersion forces.", "caveats": ["Its PAW files were made for PBE, and in tests two programs' LDA formation energies typically differed by 0.01 eV per atom, and by 0.02 in oxides."]}, "structure": {"cell": {"a": 5.708, "b": 9.856, "c": 5.922, "beta": 109.65}, "sites": [["Fe", "4g", 0, 0.1668, 0], ["P", "4i", 0.4299, 0, 0.8064], ["S", "4i", 0.2145, 0, 0.2369], ["S", "8j", 0.2679, 0.3138, 0.2351]], "relaxed_in": "LDA", "starting_structure": "a measured one from the Crystallography Open Database", "before_relaxation": {"space_group": "C2/m", "cell": {"a": 5.934, "b": 10.28, "c": 6.772, "beta": 107.2}, "sites": [["Fe", "4g", 0, 0.1672, 0], ["P", "4i", 0.4429, 0, 0.8292], ["S", "4i", 0.2508, 0, 0.2474], ["S", "8j", 0.2481, 0.3341, 0.2479]]}}, "values": {"volume_Å3_per_atom": 15.69, "density_g_per_cm3": 3.87, "formation_energy_eV_per_atom": -0.352, "band_gap_eV": 0.0, "magnetic_order": "none"}, "measured": ["Measured at an unlisted temperature: a = 5.934 Å, b = 10.280 Å, c = 6.772 Å and β = 107.20° (Klingen et al., Zeitschrift für anorganische und allgemeine Chemie 401, 97, 1973; COD 1527654). The relaxed volume is 20.5% smaller. In the measured cell, the relaxed fractional coordinates put every atom within 0.27 Å of its measured place. One Fe atom's nearest neighbours in the measured crystal include S at 2.56 Å, and in the relaxed one those two lie 2.23 Å apart."], "notes_on_the_results": {"notes": ["Relaxed FePS₃: space group C2/m, 10 atoms in the primitive cell, 15.69 Å³ per atom, 3.87 g/cm³", "Neighbours: Fe has 6 S (2 at 2.22, 2 at 2.23 and 2 at 2.24 Å) [FeS₆ octahedron, angles 85 to 99°]. P has 3 S at 2.13 Å and 1 P at 2.16 Å. S1 has 1 P at 2.13 Å and 2 Fe at 2.24 Å. S2 has 1 P at 2.13 Å and 2 Fe at 2.22 and 2.23 Å. The shortest Fe–Fe distance is 3.29 Å.", "The strongest bonds, judged by their lengths, form layers, and the shortest contact between those is P–S at 3.18 Å.", "DFT ends in this structure both from the starting structure and from a learned potential's guess.", "Formation energy: −0.352 eV per atom, from hcp Fe (space group P6_3/mmc; LDA puts this form 160 meV per atom lower than bcc Fe), black P (space group Cmce; measured enthalpies usually start from red P or else from white P, which lies higher) and orthorhombic S₈ (space group Fddd).", "Magnetism: no moments. No lower state came from starting with parallel or opposed spins.", "Band gap (LDA): none, as the valence and conduction bands overlap, by at least 0.15 eV. The density of states at the Fermi level, averaged over about 0.1 eV, is 0.29 per eV per atom."]}, "run_times": {"this_calculation": ["LDA single point, 16 runs (10 atoms): from 6 s (48 k-points, spin-polarised) to 62 s (192 k-points, spin-polarised, light settings) on 4 vCPUs (AMD EPYC), summing to 7.1 min.", "LDA single point, 13 runs (20 atoms, spin-polarised, light settings): from 6 s (108 k-points) to 20 s (96 k-points) on 16 vCPUs, summing to 2.8 min.", "LDA relaxation, 9 runs: from 20 s (10 atoms, 256 k-points, 9 steps) to 7.5 min (20 atoms, 120 k-points, spin-polarised, 18 steps) on 16 vCPUs, summing to 19 min.", "LDA relaxation (10 atoms, 100 k-points, 6 steps): 14 s on 4 vCPUs (AMD EPYC).", "LDA single point with band energies, 2 runs (10 atoms, 288 k-points): 9 s (bands at 454 k-points) and 22 s (bands at 1,483 k-points) on 16 vCPUs (AMD EPYC).", "LDA single point with band energies, 2 runs (10 atoms, 288 k-points): 6 s (bands at 27 k-points) and 6 s (bands at 10 k-points) on 4 vCPUs (AMD EPYC).", "Together these used 6.6 vCPU-hours."]}}